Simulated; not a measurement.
{"formula": "Na3Ca2RuO6", "space_group": "C2/m", "property": "altermagnetism and spin splitting", "method": {"name": "r²SCAN", "program": "dft", "known_error": "Its classing of a given order agreed with a second analysis for all 137 antiferromagnets in our tests, so it is as sure as the calculated order and structure."}, "notes": ["The remaining notes are on the crystal's structure and ground state.", "r²SCAN can choose the wrong magnetic order, or give one to a crystal that really has none."], "caution": "The crystal's structure or ground state is in some doubt; see the notes after the results.", "values": {"is_altermagnet": false, "largest_spin_moment_within_a_sphere_μB": 1.65}, "structure": {"cell": {"a": 5.664, "b": 9.817, "c": 5.734, "beta": 109.45}, "sites": [["Na", "2a", 0, 0, 0], ["Na", "4g", 0, 0.3407, 0], ["Ca", "4h", 0, 0.1672, 0.5], ["Ru", "2d", 0, 0.5, 0.5], ["O", "4i", 0.279, 0, 0.7058], ["O", "8j", 0.2156, 0.3551, 0.7132]], "relaxed_in": "r²SCAN", "starting_structure": "a calculated one from the Alexandria database"}, "ground_state": {"method": "r²SCAN", "program": "dft", "energy_above_hull_meV_per_atom": 0, "magnetic_order": "antiferromagnetic"}, "notes_on_the_results": {"notes": ["In the calculated order, spins are opposed in 2/3 of the Ru–Ru pairs at 5.67 Å and in all at 5.73 Å. The real crystal's pattern can be another.", "It isn't an altermagnet, since a translation takes one spin's atoms to the other's, which makes the two spins' bands the same at every k-point. None of the orders that were searched is one.", "The remaining notes are on the crystal's structure and ground state.", "Without a U, the gap in r²SCAN of a compound with moments on an open d shell can be several times too narrow.", "The ground state leaves out spin–orbit coupling, which is strong on Ru, and can change or remove the moments, and with them the order and any gap."]}}